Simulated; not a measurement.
{"formula": "ScAl3N4", "space_group": "Cm", "property": "point defect", "of": {"defect": "Nd on Sc's site"}, "method": {"name": "HSE06 supercell at one k-point, with the atoms held where r²SCAN left them after a search in PBEsol, and corrected for its size, with the 4f electrons of Nd held in the core, as many as Nd³⁺ has", "program": "VASP 6.6.1, with our DFT code for the band gap and the permittivities, and pydefect 0.10.1 for the correction", "known_error": "This sort of defect wasn't checked systematically, but donors' levels deeper than 0.1 eV were 0.3 eV from measured ones on average, and anion vacancies' 0.5 eV; any level at which the 4f shell of Nd gains or loses an electron is missing, and so is any charge that needs one."}, "notes": ["Charges from +2 to −2 were calculated, in a supercell of 72 atoms whose images lie 9.6 Å apart. There, at one mean-value k-point, away from Γ, VASP relaxed 14 defect structures with PBEsol, and then, with r²SCAN, the best at each charge that the defect held. A relaxation stops, often at its first step in the second functional, once it is predicted to gain under 4 meV more in the first or 8 meV in the second, and that gain is counted. One that runs out of steps may have up to 50 meV left. The size correction (after Kumagai and Oba) uses a static permittivity of 9.0 to 10.9 by axis.", "The 4f electrons of Nd are held in the core, so any band edge, level or trapping that they would bring is left out.", "An electron that might trap itself beside it wasn't sought. Only the nearest neighbours are listed, so longer bonds may be left out.", "The remaining notes are on the crystal's structure and ground state.", "The gap in r²SCAN is typically 20 to 30% too narrow, by our tests."], "caution": "Some of these results are doubtful; see the notes after them.", "values": {"host_band_gap_eV": 5.03, "stable_charges": null, "transition_levels": [{"charges": "+1/0", "above_valence_band_eV": null, "below_conduction_band_eV": null}, {"charges": "0/-1", "above_valence_band_eV": null, "below_conduction_band_eV": null}]}, "structure": {"cell": {"a": 11.564, "b": 3.205, "c": 5.596, "beta": 118.94}, "sites": [["Sc", "2a", 0, 0, 0], ["Al", "2a", 0.2402, 0, 0.8994], ["Al", "2a", 0.4946, 0, 0.4882], ["Al", "2a", 0.7479, 0, 0.4151], ["N", "2a", 0.052, 0, 0.6956], ["N", "2a", 0.3007, 0, 0.2941], ["N", "2a", 0.5628, 0, 0.2479], ["N", "2a", 0.7946, 0, 0.7943]], "relaxed_in": "r²SCAN", "starting_structure": "an ordered model of a disordered alloy, made by putting other elements into a structure from the Materials Project or the Crystallography Open Database and relaxing it with the learned potential PET-OMat"}, "ground_state": {"method": "r²SCAN", "program": "our DFT code", "energy_above_hull_meV_per_atom": 157, "magnetic_order": "none"}, "notes_on_the_results": {"notes": ["VASP then ran HSE06 on four of the defect's structures and on the perfect cell, with the atoms held. Those are the states that were stable in r²SCAN or might become so, and the hybrid hasn't tested any other charge. The valence-band top is the perfect cell's highest level, moved by r²SCAN's step from its k-point to the true top, and the gap of 5.0 eV is HSE06's by our DFT code.", "The study in r²SCAN has these doubts. At a charge of +1, but for the move of the valence-band top to HSE06's, holes are bound hardly more deeply than in the perfect crystal, if at all, and may lie on the host. So that charge isn't counted. At a charge of −1, but for the move of the conduction-band bottom to HSE06's, electrons are bound hardly more deeply than in the perfect crystal, if at all, and may lie on the host. So that charge isn't counted. Whether a charge more positive than 0 is stable isn't known, since that turns on an energy that this method can't give. Whether a charge more negative than 0 is stable isn't known, since that turns on an energy that this method can't give. The hybrid ran only on its structures, so a level beside a charge of +1 and −1 isn't settled here either.", "As the Fermi level rises through the gap, the defect's charge seems to go from +1 to 0, then −1. (+1/0) isn't settled, and came out 0.70 eV above the valence-band top and 4.33 eV below the conduction-band bottom. (0/−1) isn't settled, and came out 4.99 eV above the valence-band top and 0.04 eV below the conduction-band bottom.", "Counting from the valence-band top, the study from r²SCAN's energies, in the same gap, has (+1/0) at 0.95 eV; (0/−1) at 5.00 eV. Not all of that study's levels are settled.", "At a charge of 0, it has 4 N at 2.21 to 2.29 Å, where Sc had 4 N at 2.01 to 2.08 Å. At a charge of −1, with one unpaired electron and 70% of the atoms' spin on two Sc, it has 4 N at 2.21 to 2.29 Å, where Sc had 4 N at 2.01 to 2.08 Å. At a charge of +1, with one unpaired electron and 56% of the atoms' spin on one N, it has 4 N at 2.19 to 2.30 Å, where Sc had 4 N at 2.01 to 2.08 Å.", "HSE06 often makes so wide a gap too narrow, by a few tenths of an eV or, in the widest, by over 2 eV, so levels may lie further from one edge or both than is given, and one just inside the true gap may be missed."]}, "run_times": {"this_property": ["Our DFT code, r²SCAN single point (8 atoms, 96 k-points): 5 s on 4 vCPUs (AMD EPYC).", "Our DFT code, HSE06 single point with band energies (8 atoms, 72 k-points, bands at 6 k-points): 33 s on 16 vCPUs (AMD EPYC).", "Our DFT code, r²SCAN single point with band energies (8 atoms, 225 k-points, bands at 4 k-points): 9 s on 4 vCPUs (AMD EPYC).", "Our DFT code, r²SCAN DFPT Γ-point phonons, permittivity and Born charges with their ground state (8 atoms, 96 k-points, further k-points of its own for the field's response): 12 s on 16 vCPUs (AMD EPYC).", "pydefect, finite-size charge corrections, 25 runs: 2 to 3 s each on 4 vCPUs, summing to 57 s.", "Its runs, timed or not, include those on the perfect crystal, and the semilocal search for the defect's structures."]}}